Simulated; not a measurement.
{"step": "CH3CH2I* → CH2CH2I* + H*", "covered_by": "Cl*, 6 in the cell, or 5.9 a nm²", "face": "Ru(0001)", "about": "Part of a network of reactions for the thermal atomic layer deposition of Ru on itself. The slab was cut from the crystal at rev-vdW-DF2's lattice (a = 2.711, c = 4.276 Å), and is 6.4 Å thick, with its lowest 50% of atoms held. In rev-vdW-DF2's tests of this slab with Cl, CO and an adatom, a finer k-mesh than the energies' moved an energy of adsorption by up to 0.01 eV (0.5%), a wider cell (where the site was the same) by 0.01 eV (0.6%), and more held layers by 0.07 eV (3.3%), where the percentages are of those energies' mean size.", "method": "Plane-wave PAW DFT in our DFT code. rev-vdW-DF2 made the structures and vibrations, from starts that learned potentials proposed, and r²SCAN+rVV10, optB88-vdW and RPBE are single points on those structures. optB88-vdW is close kin to rev-vdW-DF2, so their agreement shows little. RPBE has no dispersion, so it binds large fragments too weakly, to the slab and to each other. A star marks what is adsorbed. Energies are electronic, with no zero-point energy unless they say so. PET-MAD ran with D3 dispersion. The slab is Ru64, with its lowest 32 atoms held, in a cell of 1.02 nm² by 25 Å, with a dipole correction. Its k-mesh is 2×2 shifted for structures and 3×3 shifted for energies, which are extrapolated from a Gaussian smearing of 0.2 eV. Each energy had a search for lower electronic states. rev-vdW-DF2's also tested for a magnet, and the other methods have spin only where it found one. In a bond or a structure the slab's atoms are marked (s) and the layer's (l), and z is from the slab's highest atom under the layer alone. Atoms count as bonded within 1.22 times the sum of their covalent radii plus 0.1 Å, and hollows of different stacking aren't told apart. Wavenumbers are with the slab held still, so by the reduced mass the stretch of a bond to one of its atoms is too low, by up to about half where that atom is much the lighter. The layer is held still too, so the stretch of a heavy atom's bond to one of its light atoms can be several times too low. The layer's copies are spectators, and whatever the equation names is added to them. Every structure has that same count, which stay whole on the slab but are arranged anew, and its energy is taken against the layer alone, as its own search arranged it, which needn't be the lowest way. What is added can squeeze the spectators into the rest of a small cell, which can cost more than on a wide face at this coverage. Only a metal atom that is added, bare or in a complex, may bond to spectators, and not if one of its ligands is their like. Any other bond to one counts as another species, and so as another step. Whether such a layer would form, or last at a process's temperature, isn't tested here. Each reactant and product is at its lowest found, in a cell of its own with the whole layer.", "the_layer_alone_in_rev-vdW-DF2": {"copies_by_their_bonds": {"Cl to 3 Ru": 4, "Cl to 2 Ru": 2}}, "search": "The learned potential PET-MAD began 18 scans and 40 guesses with the bonds half made, tried tops in 80 further arrangements of the spectators, and refined the lowest. DFT tried 3 of its lowest paths, and a lower one may exist. Moves between sites, of the spectators too, are taken to be faster than the step.", "known_errors": ["Against 15 barriers of small molecules on Ru, Rh, Ir and NiAl, derived from measurements (three are those of functionals that match molecular beams, one of them RPBE), the mean absolute error was 0.41 eV (46% of the mean size) in rev-vdW-DF2, 0.50 (55%) in r²SCAN+rVV10, 0.35 (39%) in optB88-vdW and 0.16 (18%) in RPBE. On average rev-vdW-DF2 put the 7 from the gas 0.56 eV (77%) too low, the 5 splittings on the surface 0.29 eV (31%) too low and the 3 recombinations 0.28 eV (22%) too high. In rev-vdW-DF2, 29 differences between them of over 0.2 eV (0.87 on average) were 58% off, and 86% had the right sign. So rev-vdW-DF2 missed our pass mark (0.2 eV and 25%, with differences under 50% off and 85% right in sign). RPBE met it. Trends between faces are barely tested. No measured case had a halogen, a precursor or a large ligand, or was on Mo or a silicide.", "That check is of clean faces. Among spectators only two values were checked, water's binding among O on Ru and CO's barrier to burning among O on Rh (with 0.44 of a layer, against the measured 0.5), and the mean absolute error was 0.18 eV (20% of the mean size) in rev-vdW-DF2, 0.33 (37%) in r²SCAN+rVV10, 0.18 (21%) in optB88-vdW and 0.27 (30%) in RPBE. These are too few for a pass.", "A lower arrangement may exist. A fragment that is no step's reactant has seldom had such a start.", "Of 161 random states and tops on covered faces, a search twice as long from another seed found one lower by over 0.1 eV for 29 (18%), by 1.12 eV at most, and only a higher one for 25. It found one for 1 of the 2 that had none.", "In 14 random cases with no spin in the narrower cells, VASP's r²SCAN+rVV10 gave the saddles' heights over their two ends within 0.008 eV of this program's on average (1.0% of their mean size), and 0.04 eV at worst."], "outcome": "The top is a saddle that was converged on DFT's forces, with a negative curvature along its mode. DFT relaxations from its two sides gave the structures before and after it. Those could stop at 0.05 eV/Å, so either may be a shelf and no true minimum.", "top_above_the_reactants_eV": {"covered": {"rev-vdW-DF2": 1.09, "r²SCAN+rVV10": 1.1, "optB88-vdW": 1.21, "RPBE": 1.68, "range": "0.59 eV, 46% of their mean size (0.12 eV without RPBE)"}, "clean": {"rev-vdW-DF2": 0.1, "r²SCAN+rVV10": 0.13, "optB88-vdW": 0.11, "RPBE": 0.17}}, "top_above_the_free_molecule_eV": {"covered": {"rev-vdW-DF2": -0.05, "r²SCAN+rVV10": -0.21, "optB88-vdW": -0.03, "RPBE": 1.53, "range": "1.74 eV, 382% of their mean size (0.18 eV without RPBE)", "signs": "differ, but only by RPBE's"}, "clean": {"rev-vdW-DF2": -1.33, "r²SCAN+rVV10": -1.51, "optB88-vdW": -1.28, "RPBE": -0.28}}, "top_above_the_products_eV": {"covered": {"rev-vdW-DF2": 0.56, "r²SCAN+rVV10": 0.6, "optB88-vdW": 0.59, "RPBE": 0.52, "range": "0.08 eV, 14% of their mean size (0.04 eV without RPBE)"}}, "reaction_energy_eV": {"covered": {"rev-vdW-DF2": 0.53, "r²SCAN+rVV10": 0.49, "optB88-vdW": 0.62, "RPBE": 1.16, "range": "0.67 eV, 96% of their mean size (0.13 eV without RPBE)", "signs": "agree"}}, "rise_of_the_top_from_the_clean_face_eV": {"rev-vdW-DF2": 1.28, "r²SCAN+rVV10": 1.3, "optB88-vdW": 1.25, "RPBE": 1.81, "range": "0.56 eV, 40% of their mean size (0.05 eV without RPBE)", "signs": "agree"}, "rates": {"about": "By transition-state theory, at kT/h over the highest in free energy of the top and the two sides, with no tunnelling, diffusion or count of equivalent paths. Where two fragments meet, a constant is per site, and is to be multiplied by both coverages. The adsorbate's atoms vibrate harmonically on a rigid slab, with imaginary modes and those under 50 cm⁻¹ raised to that, which understates the entropy of what is loosely bound. They leave out the layer's own vibrations and the entropy of its arrangements.", "°C": [200, 300, 400], "forward": {"rev-vdW-DF2_zero_point_change_to_the_top_eV": -0.16, "rev-vdW-DF2_prefactor_over_the_top_at_300_°C_per_s": "4.9e+11", "log10_rate_constant_per_s": {"rev-vdW-DF2": [1.8, 3.5, 4.8], "r²SCAN+rVV10": [1.7, 3.5, 4.8], "optB88-vdW": [0.5, 2.5, 3.9], "RPBE": [-4.5, -1.6, 0.4], "range": [6.3, 5.1, 4.4], "range_without_RPBE": [1.3, 1.0, 0.9]}}, "backward": {"rev-vdW-DF2_zero_point_change_to_the_top_eV": -0.03, "rev-vdW-DF2_prefactor_over_the_top_at_300_°C_per_s": "1.5e+13", "log10_rate_constant_per_s": {"rev-vdW-DF2": [7.4, 8.5, 9.2], "r²SCAN+rVV10": [7.0, 8.1, 8.9], "optB88-vdW": [7.1, 8.2, 9.0], "RPBE": [7.8, 8.8, 9.5], "range": [0.8, 0.7, 0.6], "range_without_RPBE": [0.4, 0.4, 0.3]}}, "from_the_gas": {"about": "Of an ideal gas that is trapped at every collision, and then either leaves or takes this step, on 15 sites a nm². It assumes a free way to where the path begins, which may be a ready hole in the layer, so the real chance may be orders of magnitude lower.", "collisions_per_site_and_s_at_10_Pa": [6500.0, 5900.0, 5400.0], "log10_chance_per_collision_if_the_way_in_is_free": {"rev-vdW-DF2": [-3.3, -3.5, -3.6], "r²SCAN+rVV10": [-1.6, -2.1, -2.4], "optB88-vdW": [-3.5, -3.6, -3.7], "RPBE": [-20.1, -17.3, -15.3], "range": [18.5, 15.2, 12.9], "range_without_RPBE": [1.9, 1.5, 1.3]}}}, "in_rev-vdW-DF2": {"apart": {"CH3CH2I*": "I to 1 Ru", "CH2CH2I*": "C to 1 Ru; I to 1 Ru", "H*": "H to 3 Ru"}, "along_the_path": {"before": {"eV_against_the_top_on_the_structures_mesh": -0.7, "parting_C1–H2_Å": 1.11, "bonded": "I to 1 Ru"}, "top": {"eV_against_the_top_on_the_structures_mesh": 0.0, "parting_C1–H2_Å": 1.59, "bonded": "C to 1 Ru; H to 1 Ru; I to 1 Ru"}, "after": {"eV_against_the_top_on_the_structures_mesh": -0.32, "parting_C1–H2_Å": 2.28, "bonded": "C to 1 Ru; H to 3 Ru; I to 1 Ru"}}, "at_the_top": {"bonds_to_the_slab_Å": {"C1–Ru(s)": [2.32], "H2–Ru(s)": [1.71], "I8–Ru(s)": [2.69]}, "own_bonds_Å": {"C1–H3": 1.1, "C1–H4": 1.1, "C1–C5": 1.5, "C5–H6": 1.1, "C5–H7": 1.1, "C5–I8": 2.19}, "bader_charge_e": 0.06, "bader_charges_e": {"C1": -0.16, "H2": -0.05, "H3": 0.06, "H4": 0.04, "C5": -0.13, "H6": 0.06, "H7": 0.05, "I8": 0.18}, "work_function_eV": {"the_layer_alone": 5.26, "with_it": 4.66}, "wavenumbers_cm-1": "897i 46 73 105 157 226 292 319 401 471 749 802 978 1005 1072 1128 1209 1378 1408 1653 2957 2975 3029 3055", "to_the_nearest_spectators_Å": ["H3–Cl(l) 2.56", "H6–Cl(l) 2.59", "H4–Cl(l) 2.91"], "structure_Å": "C1 0.00 0.00 2.37; H2 -0.38 -1.06 1.25; H3 0.21 1.07 2.41; H4 0.91 -0.55 2.65; C5 -1.11 -0.34 3.31; H6 -1.38 -1.40 3.35; H7 -0.96 0.06 4.32; I8 -2.95 0.66 2.65; Ru(s) -0.16 0.14 0.05; Ru(s) -2.86 0.17 0.00; Cl(l) 2.66 1.67 1.93; Cl(l) -2.54 -3.30 2.02; Cl(l) 2.21 -3.08 2.02"}}, "notes": ["On the clean face, the saddle's mode hardly changes the reacting C–H distance, so it's mainly another motion, such as a turn, a slide or an approach to the slab."], "doubts": ["The barrier to getting through the layer from the gas has no estimate here, and may be what limits this step."], "run_times": ["a search for a fragment's layers with the learned potential PET-MAD (77 atoms): 969 s on 16 vCPUs (AMD EPYC).", "anneals by molecular dynamics, and relaxations with a learned potential, and not DFT (70 atoms): 92 s on one shared H100.", "relaxations with a learned potential, and not DFT (70 atoms): 1 s on one shared H100.", "rev-vdW-DF2 relaxation of a slab in our DFT code, 4 runs (70 atoms): 33 to 39 s each on 16 vCPUs (AMD EPYC).", "rev-vdW-DF2 single point on a slab in our DFT code, with a search for lower electronic states, 4 runs (70 to 78 atoms): 27 to 647 s each on 16 vCPUs (AMD EPYC, Intel Xeon).", "a search for a fragment's poses with the learned potential PET-MAD (72 atoms): 176 s on 16 vCPUs (AMD EPYC).", "a search for a step's saddles with the learned potential PET-MAD, 2 runs (72 to 78 atoms): 587 to 1,348 s each on 16 vCPUs (AMD EPYC).", "a search for a fragment's poses among spectators with the learned potential PET-MAD (78 atoms): 377 s on 16 vCPUs (Intel Xeon).", "rev-vdW-DF2 search for a saddle and its ends in our DFT code, with the learned potential PET-MAD choosing the steps (78 atoms): 975 s on 16 vCPUs (AMD EPYC).", "r²SCAN+rVV10 single point on a slab in our DFT code, with a search for lower electronic states, 2 runs (70 to 78 atoms): 141 to 283 s each on 16 vCPUs (AMD EPYC, Intel Xeon).", "optB88-vdW single point on a slab in our DFT code, with a search for lower electronic states, 2 runs (70 to 78 atoms): 41 to 131 s each on 16 vCPUs (AMD EPYC, Intel Xeon).", "RPBE single point on a slab in our DFT code, with a search for lower electronic states, 2 runs (70 to 78 atoms): 38 to 52 s each on 16 vCPUs (AMD EPYC).", "rev-vdW-DF2 force constants of an adsorbate by finite differences in our DFT code, 2 runs (78 atoms): 671 to 1,056 s each on 16 vCPUs (Intel Xeon)."]}